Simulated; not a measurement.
{"formula": "In2TiO5", "space_group": "Pnma", "property": "self-trapping of a carrier as a small polaron", "of": {"carrier": "electron"}, "method": {"name": "r²SCAN supercell at one k-point, searched from several distortions in PBEsol, with the carrier's self-interaction avoided by taking its energy from an orbital of the distorted, neutral cell and its forces from a run with a twentieth of it, and corrected for the cell's size", "program": "VASP 6.6.1, with our DFT code for the permittivities, and pydefect 0.10.1 for the correction", "known_error": "In 34 cases in oxides and halides, of which only three were free holes, it agreed with measurement on whether a carrier traps itself."}, "notes": ["A starting distortion around a single atom was calculated for Ti and In, and for no other element.", "Only a few of the crystal's bonds and sites were distorted, so a trap elsewhere isn't ruled out.", "The remaining notes are on the crystal's structure and ground state.", "The gap in r²SCAN is typically 20 to 30% too narrow, by our tests."], "values": {"trapping_energy_eV": 0.0}, "structure": {"cell": {"a": 7.277, "b": 3.5, "c": 14.955}, "sites": [["In", "4c", 0.0999, 0.25, 0.0835], ["In", "4c", 0.1725, 0.25, 0.7395], ["Ti", "4c", 0.1088, 0.25, 0.4222], ["O", "4c", 0.2411, 0.25, 0.3195], ["O", "4c", 0.3464, 0.25, 0.4957], ["O", "4c", 0.3714, 0.25, 0.1487], ["O", "4c", 0.4264, 0.25, 0.9545], ["O", "4c", 0.4391, 0.25, 0.6756]], "relaxed_in": "r²SCAN", "starting_structure": "a calculated one from the Materials Project"}, "ground_state": {"method": "r²SCAN", "program": "our DFT code", "energy_above_hull_meV_per_atom": 0, "magnetic_order": "none"}, "notes_on_the_results": {"notes": ["The supercell has 128 atoms, and its images lie 10.1 Å apart. In that cell, at one mean-value k-point, away from Γ, VASP relaxed four starting distortions with PBEsol, in which none bound the electron, and then the likeliest of them with r²SCAN. In r²SCAN, at that k-point, the undistorted cell's lowest empty orbital is 48% on In, 42% on O and 9% on Ti, counting only what lies within spheres about the atoms, which would miss much of it if it is s-like.", "No self-trapped electron was found. Held on a single Ti (one with 6 O neighbours), it costs 0.70 eV more than a free electron at the conduction-band bottom, and is on the verge of spreading out. So the trapping energy is given as 0. A large polaron, wider than the cell, isn't ruled out."]}, "run_times": {"this_property": ["Our DFT code, r²SCAN single point (32 atoms, 30 k-points): 18 s on 4 vCPUs (AMD EPYC).", "Our DFT code, r²SCAN DFPT Γ-point phonons, permittivity and Born charges with their ground state (32 atoms, 42 k-points, further k-points of its own for the field's response): 1.8 min on 16 vCPUs (AMD EPYC).", "pydefect, finite-size charge corrections, 4 runs: 3 to 5 s each on 4 vCPUs (Intel Xeon), summing to 14 s."]}}